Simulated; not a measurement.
{"formula": "SrCaTe2", "space_group": "R-3m", "property": "shifts of the vibrations at Γ with pressure", "method": {"name": "harmonic modes at Γ, from force constants by displacements in r²SCAN+rVV10, in cells with 2% less and more volume, with the shape and atoms relaxed", "program": "The DFT code, with our own scripts for the modes and their slopes", "known_error": "In our tests on 14 insulators without moments, half of 62 measured slopes, all under 10 cm⁻¹ per GPa, were met within 0.4, and nine in ten within 1.1."}, "notes": ["A Grüneisen parameter is −d ln ν/d ln V, and a slope is that times the frequency over the bulk modulus, both at zero pressure and 0 K.", "In our tests, two codes' Grüneisen parameters differed by up to 0.15 for lines above 170 cm⁻¹, and mostly by up to 0.4 for those from 90 to 150, and none under 90 was compared. For a line near 90 cm⁻¹ that pressure softens fast, they were −5.9 and −4.4.", "Polar modes are taken at their transverse frequencies.", "The values leave out spin–orbit coupling.", "The remaining notes are on the crystal's structure and ground state.", "The gap in r²SCAN+rVV10 is typically 20 to 30% too narrow, by our tests.", "With spin–orbit coupling a gap in r²SCAN+rVV10 is usually too narrow, so it needn't be nearer the real one than the gap without."], "values": {"highest_mode_slope_cm-1_per_GPa": 6.0, "highest_mode_gruneisen_parameter": 1.19, "least_gruneisen_parameter_of_modes_from_50_cm-1": 1.19, "modes": [{"frequency_cm-1": 89, "symmetry": "Eg", "allowed_in": "Raman", "gruneisen_parameter": 1.8, "slope_cm-1_per_GPa": 4.1, "kinetic_energy_and_motion": "Te 100%"}, {"frequency_cm-1": 109, "symmetry": "Eu", "allowed_in": "infrared", "gruneisen_parameter": 1.9, "slope_cm-1_per_GPa": 5.3, "kinetic_energy_and_motion": "Sr 75%; stretches Sr–Te"}, {"frequency_cm-1": 113, "symmetry": "A1g", "allowed_in": "Raman", "gruneisen_parameter": 1.2, "slope_cm-1_per_GPa": 3.5, "kinetic_energy_and_motion": "Te 100%"}, {"frequency_cm-1": 132, "symmetry": "A2u", "allowed_in": "infrared", "gruneisen_parameter": 2.0, "slope_cm-1_per_GPa": 6.6, "kinetic_energy_and_motion": "Sr 63%, Te 31%; stretches Sr–Te"}, {"frequency_cm-1": 153, "symmetry": "Eu", "allowed_in": "infrared", "gruneisen_parameter": 2.2, "slope_cm-1_per_GPa": 8.8, "kinetic_energy_and_motion": "Ca 78%, Te 19%; stretches Ca–Te"}, {"frequency_cm-1": 198, "symmetry": "A2u", "allowed_in": "infrared", "gruneisen_parameter": 1.19, "slope_cm-1_per_GPa": 6.0, "kinetic_energy_and_motion": "Ca 84%; stretches Ca–Te"}], "bulk_modulus_GPa": 39, "percent_change_of_axes_for_1_percent_of_volume": {"a": 0.34, "c": 0.32}}, "structure": {"cell": {"a": 4.599, "c": 22.555}, "sites": [["Sr", "3a", 0, 0, 0], ["Ca", "3b", 0, 0, 0.5], ["Te", "6c", 0, 0, 0.2458]], "relaxed_in": "r²SCAN+rVV10", "starting_structure": "a calculated one from the Alexandria database"}, "ground_state": {"method": "r²SCAN+rVV10", "program": "dft", "energy_above_hull_meV_per_atom": 6, "magnetic_order": "none"}, "notes_on_the_results": {"notes": ["A separate calculation of its harmonic spectrum, by frozen waves, found no imaginary mode at its own wavevectors."]}, "run_times": {"this_property": ["r²SCAN+rVV10 relaxation in a fixed cell, 5 runs (4 atoms, 256 k-points): from 8 s (1 step) to 12 s (2 steps) on 4 vCPUs (AMD EPYC), summing to 50 s.", "r²SCAN+rVV10 finite-difference Γ-point phonons with their ground state, 3 runs (4 atoms, 108 k-points): 17 to 20 s each on 16 vCPUs (Intel Xeon), summing to 56 s.", "Together these used 18 vCPU-minutes."]}}